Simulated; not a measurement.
{"step": "Ir(CH2CHCHCH2)(Cp)* + O* → Ir(CH2CHCCH2)(Cp)* + OH*", "abbreviations": {"Cp": "cyclopentadienyl, C5H5"}, "face": "Ir(211)", "about": "Part of a network of reactions for the thermal atomic layer deposition of Ir on itself. The slab was cut from the crystal at rev-vdW-DF2's lattice (a = 3.859 Å), and is 8.5 Å thick, with its lowest 50% of atoms held. It has (111) terraces three atoms wide, between (100) steps. In rev-vdW-DF2's tests of this slab with Cl, CO and an adatom, a finer k-mesh than the energies' moved an energy of adsorption by up to 0.008 eV (0.4%), a wider cell (where the site was the same) by 0.009 eV (0.5%), and more held layers by 0.02 eV (1.2%), where the percentages are of those energies' mean size.", "method": "Plane-wave PAW DFT in our DFT code. rev-vdW-DF2 made the structures and vibrations, from starts that learned potentials proposed, and r²SCAN+rVV10, optB88-vdW and RPBE are single points on those structures. optB88-vdW is close kin to rev-vdW-DF2, so their agreement shows little, and RPBE has no dispersion, so it binds large fragments too weakly. A star marks what is adsorbed. Each fragment is alone in its cell on a clean face, where a film that grows is crowded and rough. Energies are electronic, with no zero-point energy unless they say so. The slab is Ir120, with its lowest 60 atoms held, in a cell of 1.82 nm² by 27.5 Å, with a dipole correction. Its k-mesh is 2×2 shifted for structures and 2×2 shifted for energies, which are extrapolated from a Gaussian smearing of 0.2 eV. Each energy had a search for lower electronic states. rev-vdW-DF2's also tested for a magnet, and the other methods have spin only where it found one. Wavenumbers are with the slab held still, so by the reduced mass the stretch of a bond to one of its atoms is too low, by up to about half where that atom is much the lighter. Reactants and products are each at their lowest found, and apart, from runs that aren't among those timed here. For a metal complex that any cycle doses, a whole silane, H2, O2, O3 and N2O, that is only among the forms in which it lands from the gas. Atoms count as bonded within 1.22 times the sum of their covalent radii plus 0.1 Å, and hollows of different stacking aren't told apart.", "search": "The learned potential PET-MAD began 18 scans and 40 guesses with the bonds half made, and refined the lowest, which it also tried at 24 other places. Another learned potential climbed from 32 copies of the lowest tops. A second search began from a low pose of Ir(CH2CHCHCH2)(Cp)* that DFT had relaxed. DFT tried 5 of the lowest paths, and a lower one may exist. Moves between sites and conformers are taken to be faster than the step. One calculator jumped between all these structures, which is the likely cause of any warning on its trajectory's energy.", "known_errors": ["Against 15 barriers of small molecules on Ru, Rh, Ir and NiAl, derived from measurements (three are those of functionals that match molecular beams, one of them RPBE), the mean absolute error was 0.41 eV (46% of the mean size) in rev-vdW-DF2, 0.50 (55%) in r²SCAN+rVV10, 0.35 (39%) in optB88-vdW and 0.16 (18%) in RPBE. On average rev-vdW-DF2 put the 7 from the gas 0.56 eV (77%) too low, the 5 splittings on the surface 0.29 eV (31%) too low and the 3 recombinations 0.28 eV (22%) too high. In rev-vdW-DF2, 29 differences between them of over 0.2 eV (0.87 on average) were 58% off, and 86% had the right sign. So rev-vdW-DF2 missed our pass mark (0.2 eV and 25%, with differences under 50% off and 85% right in sign). RPBE met it. Trends between faces are barely tested. No measured case had a halogen, a precursor or a large ligand, or was on Mo or a silicide.", "In all 26 whole reactions that were checked against tabulated enthalpies (of metal halides, carbonyls and RuO₄), all four methods put the way from the gaseous precursor to the film too far uphill, by a mean 1.6 to 1.9 eV a molecule (47% to 57% of the mean size). Their spread doesn't show this error, and how it's shared among the steps is unknown.", "A random 162 steps were searched again on PET-MAD alone, about three times as hard and from another seed. In rev-vdW-DF2 its top was over 0.1 eV lower (about 14% of a typical barrier) in 24, and that much higher in 11. Only 10 of the lower ones were converged saddles that lead to the products, and those were at most 0.5 eV lower.", "As a test of the program alone, VASP made r²SCAN+rVV10 single points on the same structures for 1099 steps of smaller fragments without spin. Its barriers differed from our DFT code's by a mean 0.004 eV (0.6% of their mean size), and by at most 0.03."], "outcome": "The top is a saddle that was converged on DFT's forces, with a negative curvature along its mode. DFT relaxations from its two sides gave the structures before and after it. Those could stop at 0.05 eV/Å, so either may be a shelf and no true minimum.", "top_above_the_reactants_eV": {"rev-vdW-DF2": 1.7, "r²SCAN+rVV10": 1.83, "optB88-vdW": 1.78, "RPBE": 1.85, "range": "0.15 eV, 8% of their mean size (0.13 eV without RPBE)"}, "reaction_energy_eV": {"rev-vdW-DF2": -1.0, "r²SCAN+rVV10": -1.07, "optB88-vdW": -0.97, "RPBE": -1.12, "range": "0.15 eV, 14% of their mean size (0.10 eV without RPBE)", "signs": "agree"}, "rates": {"about": "By transition-state theory, at kT/h over the highest in free energy of the top and the two sides, with no tunnelling, diffusion or count of equivalent paths. Where two fragments meet, a constant is per site, and is to be multiplied by both coverages. The adsorbate's atoms vibrate harmonically on a rigid slab, with imaginary modes and those under 50 cm⁻¹ raised to that, which understates the entropy of what is loosely bound.", "°C": [200, 300, 400], "forward": {"rev-vdW-DF2_zero_point_change_to_the_top_eV": -0.16, "rev-vdW-DF2_prefactor_over_the_top_at_300_°C_per_s": "3.2e+12", "log10_rate_constant_per_s": {"rev-vdW-DF2": [-4.0, -1.1, 1.0], "r²SCAN+rVV10": [-5.4, -2.2, 0.0], "optB88-vdW": [-4.8, -1.8, 0.4], "RPBE": [-5.6, -2.4, -0.1], "range": [1.6, 1.3, 1.1], "range_without_RPBE": [1.4, 1.1, 1.0]}}, "backward": {"rev-vdW-DF2_zero_point_change_to_the_top_eV": -0.2, "rev-vdW-DF2_prefactor_over_the_top_at_300_°C_per_s": "3.1e+12", "log10_rate_constant_per_s": {"rev-vdW-DF2": [-14.3, -9.6, -6.3], "r²SCAN+rVV10": [-16.4, -11.3, -7.8], "optB88-vdW": [-14.8, -10.0, -6.6], "RPBE": [-17.1, -11.9, -8.3], "range": [2.8, 2.3, 2.0], "range_without_RPBE": [2.1, 1.7, 1.5]}}}, "in_rev-vdW-DF2": {"apart": {"Ir(CH2CHCHCH2)(Cp)*": "Ir to 5 Ir; C to 1 Ir (×5)", "O*": "O to 2 Ir", "Ir(CH2CHCCH2)(Cp)*": "Ir to 5 Ir; C to 1 Ir (×5); C to 2 Ir", "OH*": "O to 2 Ir"}, "along_the_path": {"before": {"eV_against_the_top_on_the_structures_mesh": -1.05, "parting_C5–H6_Å": 1.1, "forming_H6–O22_Å": 2.81, "bonded": "Ir to 5 Ir; C to 1 Ir (×4); C to 2 Ir; O to 1 Ir"}, "top": {"eV_against_the_top_on_the_structures_mesh": 0.0, "parting_C5–H6_Å": 1.37, "forming_H6–O22_Å": 1.25, "bonded": "Ir to 5 Ir; C to 1 Ir (×4); C to 2 Ir; O to 1 Ir"}, "after": {"eV_against_the_top_on_the_structures_mesh": -1.44, "parting_C5–H6_Å": 3.81, "forming_H6–O22_Å": 0.98, "bonded": "Ir to 5 Ir; C to 1 Ir (×4); C to 2 Ir; O to 2 Ir"}}, "at_the_top": {"bonds_to_the_slab_Å": {"Ir1–Ir(s)": [2.64, 2.67, 2.7, 2.7, 2.75], "C2–Ir(s)": [2.09], "C5–Ir(s)": [2.17], "C9–Ir(s)": [2.14], "C12–Ir(s)": [2.13], "C14–Ir(s)": [2.17, 2.5], "O22–Ir(s)": [1.85]}, "own_bonds_Å": {"C2–C5": 1.49, "C5–H6": 1.37, "Ir1–C7": 2.18, "C5–C7": 1.49, "C7–C9": 1.52, "C12–C14": 1.47, "Ir1–C16": 2.33, "C14–C16": 1.49, "Ir1–C18": 2.15, "C16–C18": 1.43, "Ir1–C20": 2.28, "C12–C20": 1.49, "C18–C20": 1.44, "H6–O22": 1.25}, "bader_charge_e": -0.75, "bader_charges_e": {"Ir1": 0.25, "C2": -0.14, "C5": -0.26, "C7": -0.07, "C9": -0.11, "C12": -0.08, "C14": -0.16, "C16": -0.06, "C18": -0.08, "C20": -0.08, "O22": -0.8}, "work_function_eV": {"clean": 5.53, "with_it": 4.8}, "d_band_centre_of_the_bonded_atoms_when_clean_eV": -2.06, "largest_move_of_a_slab_atom_Å": 0.27, "wavenumbers_cm-1": "1533i 78 100 123 130 140 162 170 200 251 270 285 327 331 384 396 425 451 494 547 549 588 614 662 682 718 732 758 809 830 832 845 855 898 924 927 955 959 963 991 1017 1027 1050 1057 1075 1122 1140 1169 1216 1237 1267 1340 1343 1356 1366 1395 2654 2867 2890 2955 2964 3041 3083 3095 3109 3120", "structure_Å": "Ir1 0.00 0.00 0.90; C2 4.12 -0.54 2.04; H3 4.16 -1.50 2.57; H4 4.73 0.24 2.52; C5 2.76 -0.14 1.60; H6 2.93 1.18 1.91; C7 1.63 -1.07 1.86; H8 1.40 -1.15 2.94; C9 1.94 -2.45 1.31; H10 2.72 -2.94 1.93; H11 1.06 -3.11 1.32; C12 -2.48 0.84 2.23; H13 -3.48 0.72 2.65; C14 -1.93 2.12 1.77; H15 -2.44 3.08 2.05; C16 -0.45 2.01 1.99; H17 0.24 2.84 1.79; C18 -0.18 0.91 2.84; H19 0.70 0.78 3.48; C20 -1.33 0.05 2.75; H21 -1.46 -0.88 3.32; O22 3.62 2.23 1.85; Ir(s) -0.14 1.34 -1.41; Ir(s) 0.38 -1.35 -1.34; Ir(s) 2.30 0.42 -0.45; Ir(s) -2.44 0.83 0.10; Ir(s) -1.86 -1.84 0.02; Ir(s) 4.73 -0.55 0.04; Ir(s) 2.79 -2.32 -0.64; Ir(s) -2.97 3.57 0.03; Ir(s) 4.15 2.29 0.08"}}, "notes": ["Whatever has over nine atoms other than H is in a wider cell than the rest. Each energy is taken against its own cell's clean slab."], "run_times": ["a search for a fragment's poses with the learned potential PET-MAD (141 atoms): 1,799 s on 16 vCPUs (AMD EPYC).", "a search for a step's saddles with the learned potential PET-MAD, 2 runs (142 atoms): 1,003 to 3,586 s each on 16 vCPUs (AMD EPYC).", "rev-vdW-DF2 search for a saddle and its ends in our DFT code, with the learned potential PET-MAD choosing the steps, 3 runs (142 atoms): 1,909 to 8,999 s each on 16 vCPUs (AMD EPYC, Intel Xeon).", "rev-vdW-DF2 relaxation of a slab in our DFT code (120 atoms): 117 s on 16 vCPUs (AMD EPYC).", "rev-vdW-DF2 single point on a slab in our DFT code, with a search for lower electronic states, 3 runs (120 to 142 atoms): 104 to 699 s each on 16 vCPUs (AMD EPYC).", "r²SCAN+rVV10 single point on a slab in our DFT code, with a search for lower electronic states, 2 runs (120 to 142 atoms): 311 to 316 s each on 16 vCPUs (AMD EPYC, Intel Xeon).", "optB88-vdW single point on a slab in our DFT code, with a search for lower electronic states, 2 runs (120 to 142 atoms): 120 to 399 s each on 16 vCPUs (AMD EPYC, Intel Xeon).", "RPBE single point on a slab in our DFT code, with a search for lower electronic states, 2 runs (120 to 142 atoms): 76 to 172 s each on 16 vCPUs (AMD EPYC, Intel Xeon).", "searches for saddles and their ends with a learned potential, and not DFT (142 atoms): 23 s on one shared H100.", "rev-vdW-DF2 force constants of an adsorbate by finite differences in our DFT code, 4 runs (142 atoms): 1,248 to 1,993 s each on 16 vCPUs (AMD EPYC)."]}